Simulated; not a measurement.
{"formula": "C14H20BClFeOSn", "space_group": "P-1", "property": "Bader charges", "method": {"name": "r²SCAN+rVV10, with Bader's analysis of the density", "program": "our DFT code", "known_error": "In our tests on over 100 crystals, our DFT code's and VASP's mean charges of an element differed by 0.01 e in the median, and by about 0.3 e at most, in perchlorates, where our DFT code's match a calculation with all the electrons."}, "notes": ["Sites are numbered by element in the order of the structure's list, and are given only where an element's atoms differ by 0.05 e or more.", "A Bader charge is not an oxidation state: in a salt it's usually smaller, and in an alloy it also counts how the atoms share the space.", "Our own script averages the atoms' charges, and gives any maximum of the density on a bond between two like atoms of a non-metal or metalloid to those atoms.", "The values leave out spin–orbit coupling.", "The remaining notes are on the crystal's structure and ground state.", "In a crystal of molecules, the gap in r²SCAN+rVV10 was typically 35 to 45% narrower than by G₀W₀ in our tests."], "values": {"mean_charges_e": {"Fe": 0.84, "Sn": 1.78, "H": 0.05, "B": 2.18, "C": -0.27, "O": -1.39, "Cl": -0.7}, "charges_of_unlike_sites_e": {"H1": 0.05, "H2": 0.04, "H3": 0.07, "H4": 0.07, "H5": 0.1, "H6": 0.08, "H7": 0.03, "H8": 0.07, "H9": 0.07, "H10": 0.06, "H11": 0.05, "H12": 0.07, "H13": 0.03, "H14": 0.08, "H15": 0.03, "H16": 0.03, "H17": 0.03, "H18": 0.01, "H19": 0.02, "H20": 0.06, "C1": -0.45, "C2": -0.15, "C3": -0.16, "C4": -0.17, "C5": -0.51, "C6": -0.16, "C7": -0.15, "C8": -0.15, "C9": -0.16, "C10": -0.78, "C11": -0.13, "C12": -0.45, "C13": 0.44, "C14": -0.76}, "mean_basin_volumes_Å3": {"Fe": 10.2, "Sn": 16.3, "H": 6.8, "B": 2.5, "C": 11.3, "O": 13.7, "Cl": 35.4}}, "structure": {"cell": {"a": 6.813, "b": 7.466, "c": 15.124, "alpha": 86.93, "beta": 83.16, "gamma": 79.94}, "sites": [["Fe", "2i", 0.0036, 0.2307, 0.1365], ["Sn", "2i", 0.1459, 0.3521, 0.3464], ["H", "2i", 0.0024, 0.8371, 0.513], ["H", "2i", 0.0689, 0.9201, 0.612], ["H", "2i", 0.0552, 0.5928, 0.1408], ["H", "2i", 0.078, 0.0853, 0.9337], ["H", "2i", 0.1098, 0.0601, 0.7552], ["H", "2i", 0.1679, 0.4158, 0.9871], ["H", "2i", 0.2041, 0.7125, 0.566], ["H", "2i", 0.2357, 0.7585, 1.0032], ["H", "2i", 0.2875, 0.7164, 0.715], ["H", "2i", 0.2921, 0.7991, 0.3879], ["H", "2i", 0.3236, 0.4607, 0.4791], ["H", "2i", 0.3445, 0.0746, 0.0271], ["H", "2i", 0.338, 0.7039, 0.2226], ["H", "2i", 0.3662, 0.5327, 0.8677], ["H", "2i", 0.3562, 0.9722, 0.4494], ["H", "2i", 0.4146, 0.2602, 0.7759], ["H", "2i", 0.478, 0.4877, 0.377], ["H", "2i", 0.4678, 0.7864, 0.125], ["H", "2i", 0.4791, 0.2682, 0.4292], ["H", "2i", 0.4547, 0.1599, 0.6236], ["B", "2i", 0.3611, 0.9932, 0.2282], ["C", "2i", 0.0578, 0.7987, 0.5772], ["C", "2i", 0.1357, 0.4549, 0.1343], ["C", "2i", 0.1445, 0.9663, 0.8964], ["C", "2i", 0.162, 0.9526, 0.8019], ["C", "2i", 0.1937, 0.3328, 0.2062], ["C", "2i", 0.1952, 0.3606, 0.0529], ["C", "2i", 0.2275, 0.7935, 0.9333], ["C", "2i", 0.2555, 0.7713, 0.7808], ["C", "2i", 0.288, 0.1801, 0.0744], ["C", "2i", 0.2899, 0.1606, 0.1691], ["C", "2i", 0.2957, 0.6733, 0.8618], ["C", "2i", 0.3864, 0.3992, 0.416], ["C", "2i", 0.3874, 0.9027, 0.3864], ["C", "2i", 0.4437, 0.7951, 0.1974], ["O", "2i", 0.3412, 0.0364, 0.3171], ["Cl", "2i", 0.0628, 0.3415, 0.6453]], "relaxed_in": "r²SCAN+rVV10", "starting_structure": "a measured one from the Crystallography Open Database"}, "ground_state": {"method": "r²SCAN+rVV10", "program": "our DFT code", "energy_above_hull_meV_per_atom": 173, "magnetic_order": "none"}, "run_times": {"this_property": ["Our DFT code, r²SCAN+rVV10 single point with Bader charges (78 atoms, 60 k-points): 38 s on 16 vCPUs (AMD EPYC)."]}}